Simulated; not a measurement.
{"formula": "LaCuZnIn", "space_group": "F-43m", "property": "optical response and colour of a metal", "method": {"name": "r²SCAN", "program": "dft", "known_error": "In our tests on 21 metals, its reflectance near 633 nm missed the measured one by 4 percentage points in the median, but by 19 to 28 in copper, TiN and AuAl₂, and in an earlier test by 38 in VN."}, "notes": ["The spectrum is that of independent particles, without local fields or spin–orbit coupling. The free electrons' damping isn't calculated, but taken as 0.1 eV. The transitions between bands are smeared by 0.1 eV, and their lifetimes, which would smooth peaks and dips, are left out.", "A reflectance is a flat surface's at normal incidence, and the colour is that of its mirror reflection in daylight. They and ε are means over polarisations. The film is free-standing and has that mean ε, and the sunlight is AM1.5G. The sphere is far smaller than the wavelength, and a value for a range is a mean over photon energy. The dip is the lowest clear local minimum from 390 to 750 nm, and its place is only rough.", "r²SCAN puts the filled d bands of Cu too high, so any transitions from them begin too low, in a true metal by some tenths of an eV. r²SCAN misplaces the f levels of La, so the transitions from or to them are unreliable.", "The lowest plasmon is taken as the first energy at which ε₁ rises through zero with an ε₂ under 2, or under 5 if that zero is sharp. The strongest peak of energy loss can lie far higher. Over 8 eV ε₁ often grazes zero, so the plasmon can be many eV wide, and another zero could have counted. Its energy hasn't been tested against measurement."], "structure": {"cell": {"a": 6.94}, "sites": [["La", "4a", 0, 0, 0], ["Cu", "4c", 0.25, 0.25, 0.25], ["Zn", "4d", 0.75, 0.75, 0.75], ["In", "4b", 0.5, 0.5, 0.5]], "relaxed_in": "r²SCAN", "starting_structure": "a calculated one from the Alexandria database"}, "values": {"unscreened_plasma_energy_of_free_electrons_eV": 5.6, "lowest_plasmon_eV": 12.73, "interband_onset_eV": null, "reflectance_percent": {"450 nm": 47, "550 nm": 60, "633 nm": 68, "650 nm": 68}, "permittivity_at_633_nm": {"ε1": -12, "ε2": 20}, "dip_in_reflectance": {"wavelength_nm": 410, "reflectance_percent": 43}, "interband_ε2": {"0.5 eV": 3.4, "0.75 eV": 7.3, "1 eV": 19, "1.25 eV": 36, "1.5 eV": 39, "2 eV": 18, "3 eV": 11, "5 eV": 7.5}, "plasmonic_quality_−ε1/ε2_at_633_nm": 0.61, "colour_CIELAB": {"L*": 82, "a*": 2, "b*": 13, "C*": 14}, "sunlight_absorbed_by_an_opaque_piece_percent": 38, "daylight_through_a_10_nm_film_percent": 29, "absorption_of_a_small_sphere_in_water_um2_per_um3": {"400 to 700 nm": 20, "700 to 1350 nm": 3.9}, "mean_interband_ε2_from_800_to_2500_nm": 22}, "ground_state": {"method": "r²SCAN", "program": "dft", "energy_above_hull_meV_per_atom": 97, "magnetic_order": "none"}, "notes_on_the_results": {"notes": ["The mean ε₁ first rises through zero at 0.89 eV, but with an ε₂ of 15 that is too damped to count as a plasmon. The lowest zero that is sharp, or has little loss, is the plasmon at 12.73 eV.", "Up to 8 eV, the mean ε₂ of the transitions between bands has local peaks of 39 at 1.4 eV and 14 at 3.5 eV. It is already over 1 at 0.3 eV, the lowest energy that is looked at, so no onset is given. A clear window, in which it stays under 1 just above the plasmon, is looked for only where the plasmon lies under 5 eV.", "The absorption of a small sphere of it in water has no strong, clear peak between 0.5 and 5 eV, but rises to 70 μm² per μm³ by 5 eV. The sphere's plasmon needs ε₁ near −3.5 and a small ε₂."]}, "run_times": {"this_property": ["r²SCAN single point with independent-particle optics (4 atoms, 9×9×9 k-mesh, 65 bands, k·p interpolation between the k-points): 34 s on 4 vCPUs (AMD EPYC)."]}}